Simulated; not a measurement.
{"formula": "Cs3AsCl6", "space_group": "P2_1/c", "property": "electric field gradients and quadrupole couplings", "method": {"name": "r²SCAN+rVV10", "program": "dft", "known_error": "In our tests on 74 crystals, 83 quadrupole couplings of various elements lay typically 10% from the measured ones, and within 25% four times in five, though small ones can be far off."}, "notes": ["The gradients are for atoms at rest. Vzz is the tensor's principal value of largest size. A coupling is the size of eQVzz/h, for the isotope's tabulated quadrupole moment Q (Stone, IAEA, INDC(NDS)-0833, 2021). A site's number counts its element's sites in the structure's order.", "The remaining notes are on the crystal's structure and ground state.", "The gap of a halide in r²SCAN+rVV10 is typically 25 to 35% too narrow, by our tests."], "caution": "The crystal's structure or ground state is in some doubt; see the notes after the results.", "values": {"sites": {"Cs1": {"Vzz_1e21_V_per_m2": 3.13, "asymmetry": 0.67, "isotope": "133Cs", "quadrupole_coupling_size_MHz": 0.26, "highest_NQR_line_MHz": 0.053}, "Cs2": {"Vzz_1e21_V_per_m2": -4.47, "asymmetry": 0.17, "isotope": "133Cs", "quadrupole_coupling_size_MHz": 0.371, "highest_NQR_line_MHz": 0.079}, "As": {"Vzz_1e21_V_per_m2": 0.55, "asymmetry": 0.67, "isotope": "75As", "quadrupole_coupling_size_MHz": 4.16, "highest_NQR_line_MHz": 2.23}, "Cl1": {"Vzz_1e21_V_per_m2": 12.9, "asymmetry": 0.07, "Vzz_axis": "towards a neighbouring As", "isotope": "35Cl", "quadrupole_coupling_size_MHz": 25.4, "highest_NQR_line_MHz": 12.7}, "Cl2": {"Vzz_1e21_V_per_m2": 12.9, "asymmetry": 0.09, "Vzz_axis": "towards a neighbouring As", "isotope": "35Cl", "quadrupole_coupling_size_MHz": 25.6, "highest_NQR_line_MHz": 12.8}, "Cl3": {"Vzz_1e21_V_per_m2": 13.2, "asymmetry": 0.13, "Vzz_axis": "towards a neighbouring As", "isotope": "35Cl", "quadrupole_coupling_size_MHz": 26.0, "highest_NQR_line_MHz": 13.0}}}, "structure": {"cell": {"a": 7.522, "b": 8.292, "c": 13.58, "beta": 123.99}, "sites": [["Cs", "2a", 0, 0, 0], ["Cs", "4e", 0.2823, 0.0742, 0.7532], ["As", "2d", 0.5, 0, 0.5], ["Cl", "4e", 0.2035, 0.0251, 0.2855], ["Cl", "4e", 0.2546, 0.6541, 0.0358], ["Cl", "4e", 0.3947, 0.2371, 0.0459]], "relaxed_in": "r²SCAN+rVV10", "starting_structure": "a calculated one from the Alexandria database"}, "ground_state": {"method": "r²SCAN+rVV10", "program": "dft", "energy_above_hull_meV_per_atom": 64, "magnetic_order": "none"}, "notes_on_the_results": {"notes": ["By Löwdin's projections, Cl1's p orbital along the axis of Vzz holds 1.63 electrons, and the two across it 1.88 each on average; Cl2's p orbital along the axis of Vzz holds 1.64 electrons, and the two across it 1.88 each on average; Cl3's p orbital along the axis of Vzz holds 1.63 electrons, and the two across it 1.89 each on average. These counts move charge from anions to cations, so they compare only between sites with like neighbours, and to about 0.03 electron. In our tests such counts followed large changes of a gradient, but not always those of about 10%.", "The remaining notes are on the crystal's structure and ground state.", "Learned potentials relaxed some other structures of this formula and put them higher, and DFT didn't calculate them, so one may still be lower."]}, "run_times": {"this_property": ["r²SCAN+rVV10 single point with electric field gradients (20 atoms, 60 k-points): 19 s on 16 vCPUs (Intel Xeon).", "r²SCAN+rVV10 single point (20 atoms, 60 k-points): 29 s on 16 vCPUs (Intel Xeon).", "Together these used 13 vCPU-minutes."]}}